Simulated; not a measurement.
{"formula": "TlBaZnBr5", "space_group": "C2/c", "property": "relaxed structure and formation energy", "method": {"name": "r²SCAN+rVV10", "program": "our DFT code"}, "notes": ["A learned potential took the relaxation's first steps, and DFT finished it. No distortion of lower symmetry was looked for, except any that an order of spins or orbitals brings, so the crystal may be unstable against one.", "The values with spin–orbit coupling rest on a further run, with no atom moved. All the others leave it out. In our tests on six compounds, our DFT code and VASP differed by 0.01 eV per atom on average in the coupling's effect on the formation energy.", "The hull is built from a list of measured and predicted phases of these elements, in the same method. Most of those were relaxed by a learned potential and then loosely by DFT, which in a few left the potential's cell as it was.", "Without spin–orbit coupling, which lowers free atoms of Tl, Pb, Bi and Po, the cohesive energy is too high.", "A label such as Br1 counts that element's sites, in the structure's order.", "Our list of phases has no other structure of this formula, so none was compared.", "Without spin–orbit coupling, the gap in r²SCAN+rVV10 of a halide of Tl or Pb is typically about 10% too narrow.", "With spin–orbit coupling a gap in r²SCAN+rVV10 is usually too narrow, so it needn't be nearer the real one than the gap without."], "values": {"formation_energy_eV_per_atom": -1.486, "energy_above_hull_meV_per_atom": 99, "cohesive_energy_eV_per_atom": 3.2, "band_gap_eV": 4.25, "gap_is_direct": false, "least_direct_gap_eV": 4.34, "density_g_per_cm3": 4.45, "volume_Å3_per_atom": 37.59, "magnetic_order": "none", "formation_energy_with_spin_orbit_eV_per_atom": -1.461, "band_gap_with_spin_orbit_eV": 3.97, "least_direct_gap_with_spin_orbit_eV": 4.05, "dimensions_of_bonding": 3, "is_polar": false, "nearest_neighbours_Å": {"Zn–Br": 2.41, "Ba–Br": 3.07, "Tl–Br": 3.15}, "neighbours": {"Tl": "5 Br (1 at 3.15, 2 at 3.30 and 2 at 3.41 Å) [2 more Br at 4.04 Å]", "Ba": "6 Br (2 at 3.07, 2 at 3.21 and 2 at 3.28 Å) [BaBr₆ octahedron, angles 81 to 99°]", "Zn": "4 Br (2 at 2.41 and 2 at 2.43 Å) [ZnBr₄ tetrahedron, angles 105 to 113°]", "Br1": "2 Ba at 3.07 Å and 1 Tl at 3.15 Å", "Br2": "1 Zn at 2.41 Å, 1 Ba at 3.21 Å and 1 Tl at 3.30 Å", "Br3": "1 Zn at 2.43 Å, 1 Ba at 3.28 Å and 1 Tl at 3.41 Å"}, "lowest_mixture_of_other_formulas": [{"formula": "Tl2ZnBr4", "space_group": "P2_1/m", "share_of_atoms": 0.438, "formation_energy_eV_per_atom": -0.998, "structure_is_by_analogy": true}, {"formula": "BaBr2", "space_group": "Pnma", "share_of_atoms": 0.375, "formation_energy_eV_per_atom": -2.556, "structure_is_from": "the Materials Project"}, {"formula": "ZnBr2", "space_group": "I4_1/acd", "share_of_atoms": 0.188, "formation_energy_eV_per_atom": -1.011, "structure_is_from": "the Materials Project"}], "energy_above_that_mixture_meV_per_atom": 99}, "structure": {"cell": {"a": 9.485, "b": 13.018, "c": 10.417, "beta": 110.75}, "sites": [["Tl", "4e", 0, 0.367, 0.25], ["Ba", "4a", 0, 0, 0], ["Zn", "4e", 0, 0.6836, 0.25], ["Br", "4e", 0, 0.1253, 0.25], ["Br", "8f", 0.1458, 0.2089, 0.6553], ["Br", "8f", 0.1536, 0.4214, 0.9407]], "relaxed_in": "r²SCAN+rVV10", "before_relaxation": {"source": "a calculated one from the Alexandria database", "space_group": "C2/c", "cell": {"a": 9.94, "b": 12.981, "c": 11.238, "beta": 113.24}, "sites": [["Tl", "4e", 0, 0.354, 0.25], ["Ba", "4a", 0, 0, 0], ["Zn", "4e", 0, 0.6815, 0.25], ["Br", "4e", 0, 0.1095, 0.25], ["Br", "8f", 0.1392, 0.2108, 0.6599], ["Br", "8f", 0.1551, 0.4309, 0.9267]]}}, "notes_on_the_results": {"notes": ["Through its 5 Br, Tl shares edges with 2 Ba and 1 Zn, and corners with 2 Ba and 2 Zn. Through its 6 Br, Ba shares edges with 2 Tl, and corners with 2 Tl, 2 Ba (Ba–Br–Ba 116°) and 4 Zn. Through its 4 Br, Zn shares an edge with 1 Tl, and corners with 2 Tl and 4 Ba.", "The formation energy is relative to hcp Tl, bcc Ba, hcp Zn and solid Br₂.", "No moments survive from a start with parallel spins.", "The band gap is indirect, from the zone-boundary point k = (0, 1, 0) to a point near k = (0.33, 0.07, −0.25). The least direct gap lies at a point near k = (0.38, 0, −0.22). Here k is in the reciprocal axes of the conventional cell."], "on_the_method": {"known_error": "On compounds with a large volume per atom in our tests, it missed measured formation enthalpies by 0.06 eV per atom and volumes by 1.7% on average. Its competing phases and elements may have used any of our builds. Put on one zero, their energies agreed within 0.13 meV per atom in nine of ten, but about one magnetic run in fifty ended in another state."}}, "run_times": {"relaxation_and_ground_state": ["The learned potential PET-MAD, first guess at the structure, which DFT may not use (16 atoms): 13 s on 4 vCPUs (AMD EPYC).", "Our DFT code, r²SCAN+rVV10 single point (16 atoms, 18 k-points, spin-polarised): 14 s on 16 vCPUs (Intel Xeon).", "Our DFT code, r²SCAN+rVV10 single point (16 atoms, 12 k-points): 13 s on 4 vCPUs (Intel Xeon).", "Our DFT code, r²SCAN+rVV10 relaxation, 2 runs (16 atoms): 17 s (18 k-points, 7 steps) and 17 s (84 k-points, 2 steps) on 16 vCPUs (Intel Xeon).", "Our DFT code, r²SCAN+rVV10 single point with band energies, 2 runs (16 atoms, 18 k-points): 16 s (bands at 34 k-points) and 25 s (bands at 60 k-points) on 16 vCPUs (Intel Xeon).", "Our DFT code, r²SCAN+rVV10+SOC single point with band energies, 2 runs (16 atoms, 12 k-points): 28 s (bands at 14 k-points) and 38 s (with a search for the band edges over many further k-points) on 16 vCPUs (Intel Xeon).", "Together these used 43 vCPU-minutes."]}}